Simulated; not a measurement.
{"formula": "AlN", "space_group": "P6_3mc", "property": "point defect", "of": {"defect": "H on N's site"}, "method": {"name": "HSE06 supercell at one k-point, with the atoms relaxed from where r²SCAN left them after a search in PBEsol, and corrected for its size, with r²SCAN's changes of energy in a larger supercell of 156 atoms", "program": "VASP 6.6.1, with our DFT code for the band gap and the permittivities, and pydefect 0.10.1 for the correction", "known_error": "This sort of defect wasn't checked systematically, but donors' levels deeper than 0.1 eV were 0.3 eV from measured ones on average, and anion vacancies' 0.5 eV; those tests had no larger supercell and no relaxation in the hybrid. This method failed a later check on impurities of many sorts, though it would have passed without the cases in Ge. It missed 11 of 52 measured levels, and we allowed at most a fifth. With each missed one put at a band edge, it was off by 17% of the gap on average, and a guess of mid-gap by 24%. That leaves out 54 more, which it hadn't settled or hadn't been run for. Of the 33 in hosts other than Ge it missed 2, and was off by 9%, against that guess's 24%."}, "notes": ["Charges from +2 to −4 were calculated, in a supercell of 64 atoms whose images lie 9.6 Å apart. There, at one mean-value k-point, away from Γ, VASP relaxed 33 defect structures with PBEsol, and then, with r²SCAN, the best at each charge that the defect held. A relaxation stops, often at its first step in the second functional, once it is predicted to gain under 4 meV more in the first or 8 meV in the second, and that gain is counted. One that runs out of steps may have up to 50 meV left. The size correction (after Kumagai and Oba) uses a static permittivity of 7.7 to 9.1 by axis.", "Only the nearest neighbours are listed, so longer bonds may be left out.", "The remaining notes are on the crystal's structure and ground state.", "The gap in r²SCAN is typically 20 to 30% too narrow, by our tests."], "caution": "Some of these results are doubtful; see the notes after them.", "structure": {"cell": {"a": 3.107, "c": 4.979}, "sites": [["Al", "2b", "1/3", "2/3", 0], ["N", "2b", "1/3", "2/3", 0.3816]], "relaxed_in": "r²SCAN", "starting_structure": "a measured one from the Crystallography Open Database"}, "values": {"host_band_gap_eV": 5.6, "stable_charges": [2, 0, -1, -2], "transition_levels": [{"charges": "+2/0", "above_valence_band_eV": 3.19, "below_conduction_band_eV": 2.41}, {"charges": "0/-1", "above_valence_band_eV": 4.85, "below_conduction_band_eV": 0.75}, {"charges": "-1/-2", "above_valence_band_eV": 5.21, "below_conduction_band_eV": 0.39}]}, "ground_state": {"method": "r²SCAN", "program": "our DFT code", "energy_above_hull_meV_per_atom": 0, "magnetic_order": "none"}, "notes_on_the_results": {"notes": ["VASP then relaxed the perfect cell and seven of the defect's structures in HSE06, on the same lattice. The perfect cell's atoms hardly moved. The valence-band top is the perfect cell's highest level, moved by r²SCAN's step from its k-point to the true top, and the gap of 5.6 eV is HSE06's by our DFT code.", "With r²SCAN, VASP also relaxed the states that are stable or nearly so in a larger supercell, of 156 atoms whose images lie 12.3 Å apart, and corrected them likewise. That changed their energies by 0.00 eV at +2, 0.00 eV at +1, −0.01 eV at 0, +0.07 eV at −1, +0.11 eV at −2 and +0.10 eV at −3. HSE06 wasn't run in that cell, and its energies at those charges are given the same changes.", "As the Fermi level rises through the gap, the defect's charge goes from +2 to 0, then −1, then −2. (+2/0) lies 3.19 eV above the valence-band top and 2.41 eV below the conduction-band bottom. It takes more than one electron at once (negative U), and there the charge +1 lies 0.25 eV higher. (0/−1) lies 4.85 eV above the valence-band top and 0.75 eV below the conduction-band bottom. (−1/−2) lies 5.21 eV above the valence-band top and 0.39 eV below the conduction-band bottom.", "Counting from the valence-band top, the study from r²SCAN's energies, in the same gap, has (+2/0) at 3.26 eV; (0/−1) at 4.89 eV; (−1/−2) at 5.38 eV.", "At a charge of +2, it has 3 Al at 2.04 Å, where N had 4 Al at 1.89 Å (of which 1 Al is now 2.51 Å away). At a charge of 0, it has 2 Al at 1.64 Å, where N had 4 Al at 1.89 Å (of which 2 Al are now 3.27 Å away), and lies 1.8 Å off the site. At a charge of −1, with one unpaired electron and 64% of the atoms' spin on three Al and three N, it has 3 Al at 1.71 to 1.96 Å, where N had 4 Al at 1.89 Å (of which 1 Al is now 3.17 Å away), and lies 1.4 Å off the site. At a charge of −2, it has 3 Al at 1.75 to 1.88 Å, where N had 4 Al at 1.89 Å (of which 1 Al is now 3.09 Å away), and lies 1.4 Å off the site.", "At a charge of −4 it can rearrange, but the best such structure that was found misses being stable by 0.78 eV where it comes nearest: it has 3 Al at 1.73 to 1.87 Å, where N had 4 Al at 1.89 Å (of which 1 Al is now 2.84 Å away), and lies 1.3 Å off the site.", "The defect's own relaxation in HSE06 gained 0.01 eV at +2, 0.01 eV at +1, 0.01 eV at 0, 0.01 eV at −1, 0.01 eV at −2, 0.00 eV at −3 and 0.01 eV at −4.", "The following capture's numbers are only for information, and aren't settled, since one of its two states isn't counted as stable. At a charge of 0 the defect can capture a hole from the valence-band top, which frees 2.94 eV. The atoms then rearrange, by 3.2 amu^½ Å in mass-weighted distance, and give 1.68 eV to phonons, so the emission peaks at 1.26 eV. Of that relaxation, 0.26 eV is the correction for the cell's size, mostly for the ions' polarisation beyond it. The motion and its forces are only those within the cell. An atom moves by 1.5 Å or more, so that distance is too long if a like site lies nearer. By the forces that set off that motion, the phonons' mean energy is 56 meV, and so the Huang–Rhys factor is 30. That makes the band 0.72 eV wide at half its height in the cold, and 0.81 eV at 300 K. The two states' parabolas cross 0.24 eV up, which is the classical barrier to capture without light. Any error in HSE06's gap passes into these energies. This capture is at the level (+1/0), 2.94 eV above the valence-band top and 2.66 eV below the conduction-band bottom. That isn't among the levels above, since the state at a charge of +1 misses being stable by 0.25 eV where it comes nearest. In that state, with one unpaired electron and 79% of the atoms' spin on two Al, one H and four N, it has 2 Al at 1.76 to 1.80 Å, where N had 4 Al at 1.89 Å (of which 2 Al are now 2.40 to 2.44 Å away), and lies 0.6 Å off the site.", "HSE06 often makes so wide a gap too narrow, by a few tenths of an eV or, in the widest, by over 2 eV, so levels may lie further from one edge or both than is given, and one just inside the true gap may be missed.", "The functionals r²SCAN and HSE06 agree that this defect can turn positive (a donor level) or negative (an acceptor level), and that it is stable at a charge of +2, 0, −1 and −2. A level counts here however deep it is, and needn't dope the crystal. Of the levels that can be compared, (−1/−2) differs most: r²SCAN and HSE06 put it 96% and 93% of the way up their gaps, and differ by 3% of the gap. These results aren't independent: the hybrid starts from r²SCAN's structures and spins and tries no other charge, and r²SCAN takes HSE06's band edges. The defect wasn't calculated in DD-RSH-CAM.", "The remaining notes are on the crystal's structure and ground state.", "Only estimates put some other structures of this formula higher, so one may still be lower. They rest partly on a stored DFT result in our DFT code's r²SCAN, and partly on structures that a learned potential relaxed, and DFT didn't."]}, "run_times": {"this_property": ["Our DFT code, r²SCAN single point (4 atoms, 320 k-points): 4 s on 4 vCPUs (AMD EPYC).", "Our DFT code, HSE06 single point (4 atoms, 144 k-points): 3 s on 16 vCPUs (AMD EPYC).", "Our DFT code, r²SCAN single point with band energies (4 atoms, 600 k-points, bands at 4 k-points): 4 s on 4 vCPUs (AMD EPYC).", "Our DFT code, r²SCAN DFPT Γ-point phonons, permittivity and Born charges with their ground state (4 atoms, 320 k-points, further k-points of its own for the field's response): 8 s on 4 vCPUs (Intel Xeon).", "pydefect, finite-size charge corrections, 46 runs: 1 to 3 s each on 4 vCPUs (AMD EPYC), summing to 96 s.", "Its runs, timed or not, include those on the perfect crystal, and the semilocal search for the defect's structures."]}}